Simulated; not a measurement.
{"material": "amorphous SiO₂/largely crystalline HfO₂ with an oxide layer of 75% Lu and 25% Ho", "family": "dipole layers between amorphous silica and largely crystalline hafnia", "design": {"dopant": "Ho", "codopant": "Lu", "share": 75}, "added_cations_1e14_per_cm2": {"Ho": 1.81, "Lu": 5.44}, "method": "Learned potentials made this structure. NEP89 quenched the two films, and PET-MAD relaxed them, and then, with every mass set to 25 u, melted the middle of the stack at 5000 K, held it at 3200 K for 4.5 ps, cooled it to 1400 K in 9 ps and then to 100 K, and relaxed it. r²SCAN in our DFT code at 500 eV (PAW, Γ point, dipole correction) then relaxed it for up to 12 steps, towards 0.12 eV/Å. Atoms tagged 0 stayed where the potentials put them, and those tagged 2 moved as one body. The undoped stacks' and crystalline oxides' values were calculated beforehand in our DFT code, with the same PAW files. A threshold shift is the vacuum step of a blank, which is the same stack with a layer of HfO₂, less this stack's. The learned potential is poor for open 4f shells, so it melted Y in place of Ho, and only the DFT relaxation tells the two apart. There Ho is trivalent, with its 4f electrons held in the core, so their levels are left out of the gap.", "check_against_measurements": "This method missed its check: for six elements, differences between mean shifts were 0.32 V off, where 0.25 was allowed and predicting no change gives 0.44. That supports a large change's direction, and not its size. The other quantities are unchecked. No measured shift was compared for Ho. No measured shift was compared for Lu.", "limits": "There is no silicon channel, gate metal or fixed charge, and the layer was put at the interface by hand. The potentials have no explicit long-range electrostatics. PET-MAD's energies favour large dipoles more than r²SCAN's do, so it probably exaggerates differences between layers. The slab's free faces can set its gap. The melt's height is fixed by an assumed volume for each oxide, which the added thickness mostly repeats.", "note": "This is one small glass. Its step scatters from glass to glass by 0.6 to 1.2 V, depending on the layer, so only the mean of many is a prediction. A state's shares are as our DFT code divides it among the atoms, and another division would give other shares.", "caution": "Some of these results are doubtful; see the notes after them.", "zero_of_the_shifts": "The blank only adds HfO₂ to HfO₂, which should shift nothing, yet its vacuum step lies 0.26 ± 0.05 V from that of the stack with no layer, for an unknown cause. So the zero of these shifts is unsure by about that much, and those from the blank were mostly more negative than the measured ones. This layer's mean shift is negative from the blank and positive from the stack with no layer, so the calculation doesn't show which way it moves a threshold.", "threshold_shift_of_all_cells_V": {"mean": -0.136, "standard_error": 0.077, "cells": 128, "mean_from_the_stack_with_no_layer": 0.129}, "r2SCAN": {"vacuum_step_hafnia_less_silica_eV": 0.313, "slab_gap_eV": 3.01, "highest_filled_state_shares": {"O": 0.88, "Si": 0.01, "Hf": 0.02, "Lu": 0.08, "Ho": 0.0}, "lowest_empty_state_shares": {"O": 0.55, "Si": 0.44, "Hf": 0.0, "Lu": 0.01, "Ho": 0.0}, "threshold_shift_V": -1.953, "largest_force_left_eV_per_angstrom": 0.438, "dopants": {"Ho": {"effective_coordination_number": 5.73, "oxygen_bond_angstrom": 2.297, "share_of_its_oxygens_on_Si": 0.42, "share_of_its_oxygens_on_Hf": 0.67}, "Lu": {"effective_coordination_number": 5.34, "oxygen_bond_angstrom": 2.192, "share_of_its_oxygens_on_Si": 0.43, "share_of_its_oxygens_on_Hf": 0.6}}, "Si_O_Si_bridges": 40, "oxygens_on_one_Si": 15, "O_O_bonds": 0}, "HSE06_on_that_structure": {"vacuum_step_hafnia_less_silica_eV": 0.234, "slab_gap_eV": 4.108}, "structure_from_the_learned_potentials": {"cell_angstrom": [10.5, 10.5, 29.0], "elements": "O O Si O Si O Si O O O O Si O Si O O Si O O O O O O Si O O O O Si O O O Si Si Si O O Si O O Si O Si O O Si Si O O Si O Si Si O Si Si O O O O O O O O O O O Si O O Si Si O O Hf Hf O O O Hf Hf O O O O Hf Hf O Hf O Hf Hf O O O O O O O Hf Hf O O O O O O O O O Hf Hf O O O Hf Hf O O Hf O Hf O O O O Hf O Hf Hf O Hf Hf O O O O O Hf O Hf O O O Lu O O O Lu Ho Lu O O Lu O O O Lu O O O O Lu Ho", "tags": "00001100111011010101000000110000100001011011001110101111010001100100101011122122111212212221211121221111211112211212122221222111222112221212122111111111111111111111", "positions_angstrom": [[2.664, 7.051, 7.39], [5.564, 3.476, 7.862], [6.219, 0.589, 6.892], [2.446, 10.055, 8.802], [3.918, 4.003, 11.761], [6.458, 8.633, 14.036], [6.163, 3.412, 6.361], [1.375, 8.033, 5.358], [9.573, 0.384, 11.989], [4.692, 8.202, 12.084], [9.587, 0.44, 15.169], [8.824, 4.387, 7.179], [4.05, 5.611, 11.768], [8.906, 1.896, 11.98], [7.292, 1.156, 8.004], [0.607, 5.122, 10.946], [5.41, 6.345, 5.868], [3.83, 7.179, 9.736], [6.736, 7.254, 5.559], [9.86, 0.364, 9.109], [0.376, 8.959, 7.609], [8.032, 5.595, 7.859], [9.531, 3.603, 8.42], [0.558, 3.048, 8.442], [3.46, 4.846, 8.44], [6.916, 9.828, 6.157], [7.886, 2.099, 13.174], [8.228, 1.963, 10.436], [0.179, 8.973, 6.011], [4.008, 6.889, 5.174], [3.392, 2.081, 8.462], [5.607, 4.732, 5.544], [0.898, 3.618, 11.292], [7.649, 8.38, 6.349], [3.836, 6.4, 8.318], [9.908, 4.815, 6.039], [5.872, 1.86, 5.895], [0.734, 0.319, 14.888], [5.21, 6.528, 7.466], [0.243, 9.027, 10.328], [6.643, 8.545, 15.682], [7.77, 8.082, 7.96], [3.685, 7.143, 11.385], [9.028, 6.794, 10.096], [9.162, 8.438, 5.712], [3.307, 0.58, 7.84], [8.326, 6.85, 8.763], [8.995, 8.393, 12.116], [10.163, 2.937, 12.076], [0.934, 4.253, 5.933], [2.36, 3.466, 12.035], [4.21, 3.451, 8.726], [8.258, 0.776, 9.325], [5.259, 0.226, 13.056], [0.693, 9.844, 8.947], [5.041, 9.189, 13.367], [0.987, 2.714, 5.312], [4.495, 3.449, 10.337], [1.383, 4.032, 7.463], [1.86, 5.415, 5.3], [4.829, 0.07, 7.588], [1.12, 2.792, 9.894], [7.941, 9.862, 10.132], [2.594, 0.757, 6.385], [7.766, 3.491, 6.38], [5.799, 7.289, 16.252], [0.278, 0.039, 5.504], [2.464, 6.873, 5.77], [2.215, 7.459, 12.018], [0.528, 1.597, 7.693], [9.272, 9.574, 11.083], [1.073, 1.298, 6.163], [10.453, 5.187, 18.122], [4.141, 1.862, 15.318], [8.988, 5.07, 19.603], [2.521, 8.708, 23.406], [1.05, 8.711, 22.012], [2.335, 6.573, 19.429], [9.021, 8.719, 21.805], [2.522, 1.706, 23.405], [8.882, 8.895, 19.735], [4.794, 8.895, 18.13], [4.937, 3.376, 20.135], [1.375, 10.459, 23.826], [10.217, 0.051, 20.097], [2.522, 5.204, 23.403], [10.438, 3.457, 22.29], [10.229, 3.374, 20.083], [7.775, 5.21, 23.39], [3.82, 6.957, 23.775], [5.184, 6.958, 22.3], [3.612, 1.678, 19.668], [3.818, 10.457, 23.78], [4.933, 1.452, 18.084], [8.204, 8.274, 15.898], [4.856, 5.119, 18.029], [9.021, 1.708, 21.808], [9.56, 3.712, 15.777], [1.053, 5.207, 22.007], [5.182, 10.458, 22.302], [3.759, 5.133, 19.713], [1.326, 1.628, 14.218], [4.972, 0.025, 20.194], [1.707, 3.922, 16.418], [3.767, 8.712, 21.819], [1.067, 6.919, 16.307], [4.963, 6.886, 20.113], [2.369, 0.054, 19.93], [10.313, 6.775, 13.903], [6.297, 8.709, 22.006], [5.186, 3.457, 22.299], [8.83, 1.729, 19.622], [7.538, 5.766, 18.475], [6.299, 1.706, 22.013], [7.728, 3.419, 19.522], [10.44, 6.958, 22.288], [1.046, 10.48, 18.371], [9.072, 6.962, 23.758], [6.629, 10.456, 23.824], [7.774, 8.71, 23.391], [9.025, 5.21, 21.804], [5.943, 6.936, 18.182], [1.374, 3.458, 23.826], [9.07, 10.461, 23.768], [3.771, 1.705, 21.819], [10.142, 1.76, 17.919], [0.374, 5.227, 15.459], [1.521, 10.466, 16.271], [7.776, 1.707, 23.395], [10.436, 10.461, 22.292], [3.819, 3.454, 23.775], [6.244, 10.33, 18.529], [8.666, 2.026, 16.115], [6.299, 5.21, 22.005], [6.63, 3.462, 23.82], [1.377, 6.956, 23.821], [6.17, 10.01, 16.305], [9.07, 3.46, 23.761], [0.804, 7.193, 18.266], [3.771, 5.204, 21.819], [1.034, 3.309, 18.176], [1.053, 1.709, 22.01], [6.631, 6.96, 23.819], [10.09, 8.877, 18.156], [6.165, 3.291, 17.98], [4.6, 3.435, 13.09], [1.915, 5.24, 14.239], [2.439, 3.594, 19.576], [9.246, 8.709, 14.211], [3.854, 0.062, 16.313], [5.872, 2.004, 13.991], [7.682, 0.069, 20.012], [9.914, 7.002, 20.05], [2.695, 3.15, 14.504], [7.66, 1.4, 17.889], [6.851, 2.758, 15.878], [2.086, 8.774, 18.105], [3.475, 8.668, 19.714], [2.281, 1.638, 18.038], [0.794, 9.383, 14.073], [7.245, 8.456, 18.729], [3.848, 8.994, 14.517], [0.131, 6.932, 11.719], [2.101, 7.592, 14.346]]}, "structure_after_r2SCAN": {"cell_angstrom": [10.5, 10.5, 29.0], "elements": "O O Si O Si O Si O O O O Si O Si O O Si O O O O O O Si O O O O Si O O O Si Si Si O O Si O O Si O Si O O Si Si O O Si O Si Si O Si Si O O O O O O O O O O O Si O O Si Si O O Hf Hf O O O Hf Hf O O O O Hf Hf O Hf O Hf Hf O O O O O O O Hf Hf O O O O O O O O O Hf Hf O O O Hf Hf O O Hf O Hf O O O O Hf O Hf Hf O Hf Hf O O O O O Hf O Hf O O O Lu O O O Lu Ho Lu O O Lu O O O Lu O O O O Lu Ho", "tags": "00001100111011010101000000110000100001011011001110101111010001100100101011122122111212212221211121221111211112211212122221222111222112221212122111111111111111111111", "positions_angstrom": [[2.664, 7.051, 7.39], [5.564, 3.476, 7.862], [6.219, 0.589, 6.892], [2.446, 10.055, 8.802], [4.026, 3.979, 11.704], [6.708, 8.48, 13.815], [6.163, 3.412, 6.361], [1.375, 8.033, 5.358], [9.788, 0.35, 11.899], [4.907, 8.128, 11.926], [9.856, 0.165, 14.994], [8.824, 4.387, 7.179], [4.203, 5.574, 11.666], [9.095, 1.822, 12.016], [7.292, 1.156, 8.004], [0.765, 5.096, 10.822], [5.41, 6.345, 5.868], [3.898, 7.207, 9.688], [6.736, 7.254, 5.559], [9.854, 0.352, 9.083], [0.376, 8.959, 7.609], [8.032, 5.595, 7.859], [9.531, 3.603, 8.42], [0.558, 3.048, 8.442], [3.46, 4.846, 8.44], [6.916, 9.828, 6.157], [8.243, 1.91, 13.389], [8.252, 1.91, 10.541], [0.179, 8.973, 6.011], [4.008, 6.889, 5.174], [3.392, 2.081, 8.462], [5.607, 4.732, 5.544], [1.001, 3.6, 11.245], [7.649, 8.38, 6.349], [3.836, 6.4, 8.318], [9.908, 4.815, 6.039], [5.872, 1.86, 5.895], [0.988, 0.097, 14.652], [5.21, 6.528, 7.466], [0.306, 9.004, 10.288], [6.815, 8.383, 15.457], [7.77, 8.082, 7.96], [3.825, 7.108, 11.32], [9.175, 6.781, 10.016], [9.162, 8.438, 5.712], [3.307, 0.58, 7.84], [8.344, 6.851, 8.76], [9.121, 8.344, 12.094], [10.254, 2.968, 12.06], [0.934, 4.253, 5.933], [2.478, 3.415, 11.944], [4.21, 3.451, 8.726], [8.264, 0.759, 9.363], [5.58, 0.122, 12.79], [0.709, 9.852, 8.934], [5.307, 9.112, 13.188], [0.987, 2.714, 5.312], [4.594, 3.41, 10.293], [1.383, 4.032, 7.463], [1.86, 5.415, 5.3], [4.829, 0.07, 7.588], [1.132, 2.721, 9.872], [7.989, 9.833, 10.167], [2.594, 0.757, 6.385], [7.766, 3.491, 6.38], [5.922, 7.149, 15.996], [0.278, 0.039, 5.504], [2.464, 6.873, 5.77], [2.374, 7.411, 11.953], [0.528, 1.597, 7.693], [9.357, 9.53, 11.07], [1.073, 1.298, 6.163], [10.82, 5.029, 17.799], [4.302, 1.627, 15.06], [9.388, 4.914, 19.316], [2.954, 8.555, 23.117], [1.483, 8.558, 21.723], [2.728, 6.408, 19.159], [9.454, 8.566, 21.516], [2.956, 1.554, 23.116], [9.257, 8.749, 19.464], [5.16, 8.812, 17.846], [5.363, 3.236, 19.845], [1.808, 10.307, 23.538], [10.617, -0.119, 19.834], [2.955, 5.052, 23.114], [10.871, 3.305, 22.001], [10.656, 3.246, 19.782], [8.208, 5.057, 23.101], [4.253, 6.804, 23.487], [5.618, 6.806, 22.011], [4.031, 1.521, 19.393], [4.252, 10.305, 23.492], [5.335, 1.324, 17.808], [8.337, 8.013, 15.801], [5.228, 4.987, 17.765], [9.454, 1.556, 21.519], [9.799, 3.558, 15.48], [1.486, 5.054, 21.718], [5.616, 10.306, 22.014], [4.148, 4.98, 19.445], [1.479, 1.428, 13.935], [5.401, -0.11, 19.91], [1.957, 3.718, 16.145], [4.2, 8.56, 21.531], [1.36, 6.816, 16.068], [5.377, 6.736, 19.811], [2.771, -0.094, 19.657], [10.471, 6.577, 13.775], [6.73, 8.557, 21.718], [5.619, 3.305, 22.011], [9.254, 1.578, 19.295], [7.907, 5.566, 18.174], [6.732, 1.554, 21.724], [8.158, 3.26, 19.278], [10.873, 6.806, 22.0], [1.41, 10.331, 18.125], [9.505, 6.809, 23.469], [7.062, 10.304, 23.536], [8.207, 8.557, 23.103], [9.458, 5.058, 21.516], [6.334, 6.782, 17.91], [1.808, 3.306, 23.538], [9.503, 10.309, 23.479], [4.204, 1.553, 21.53], [10.609, 1.556, 17.696], [0.62, 5.108, 15.271], [1.841, 10.275, 15.997], [8.21, 1.555, 23.107], [10.87, 10.309, 22.004], [4.252, 3.301, 23.487], [6.641, 10.219, 18.227], [8.814, 1.915, 15.592], [6.732, 5.057, 21.717], [7.063, 3.309, 23.532], [1.81, 6.803, 23.532], [6.453, 9.908, 16.003], [9.503, 3.307, 23.472], [1.18, 7.047, 18.033], [4.204, 5.052, 21.53], [1.422, 3.103, 17.94], [1.486, 1.557, 21.722], [7.064, 6.808, 23.53], [10.456, 8.723, 17.885], [6.565, 3.205, 17.778], [4.756, 3.382, 12.984], [2.17, 5.151, 14.056], [2.868, 3.414, 19.29], [9.475, 8.505, 14.193], [4.118, -0.117, 16.201], [5.994, 1.899, 13.852], [8.096, -0.051, 19.676], [10.308, 6.841, 19.758], [2.846, 2.952, 14.328], [8.075, 1.296, 17.523], [7.002, 2.709, 15.63], [2.466, 8.616, 17.826], [3.87, 8.509, 19.432], [2.718, 1.446, 17.735], [1.048, 9.155, 13.845], [7.592, 8.298, 18.519], [4.13, 8.925, 14.344], [0.282, 6.901, 11.658], [2.413, 7.481, 14.239]]}, "notes_on_the_results": {"known_limit": "Where our DFT code holds a lanthanide's 4f shell in the core, it uses pslibrary's PAW files with an added f projector. That projector was set by agreement with VASP, so a repeat in VASP isn't wholly independent. "}, "run_times": ["melt and quench of 2 cells with the learned potential PET-MAD, 64 runs (164 atoms): 2,231 to 6,120 s each on 4 vCPUs (AMD EPYC, Intel Xeon).", "r²SCAN relaxation in our DFT code, 128 runs (164 atoms): 119 to 1,340 s each on 16 vCPUs (AMD EPYC, Intel Xeon).", "HSE06 single point in our DFT code, 4 runs (164 atoms): 562 to 1,025 s each on 16 vCPUs (AMD EPYC, Intel Xeon)."]}